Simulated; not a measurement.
{"formula": "IrSb3", "space_group": "Im-3", "property": "sound speeds, the Debye temperature, and rough estimates of the thermal conductivity", "method": {"name": "Christoffel's equation for sound, starting from the crystal as relaxed in r²SCAN", "program": "VASP 6.6.1", "run_in": "r²SCAN", "by_quantity": ["Debye temperature, longitudinal speed of sound, transverse speed of sound: r²SCAN, from the elastic constants"], "in_general": "The elastic constants, from strained cells in the ground state's own method, give the speeds and the Debye temperature. Cahill's model gives the conductivity of a glass, and Slack's formula a rough one for the crystal, with no scattering calculated and the anharmonicity guessed from Poisson's ratio. In our test on 51 measured crystals, with r²SCAN's elastic constants, Slack's was typically off by a factor of 2.6, either way. The ground state's own program gives the stresses. Our own scripts fit the elastic constants to them, and apply the published formulas."}, "values": {"longitudinal_sound_speed_of_a_polycrystal_in_km/s": 4.69, "shear_sound_speed_of_a_polycrystal_in_km/s": 2.75, "Debye_mean_of_the_sound_speeds_in_km/s": 3.04, "highest_sound_speed_in_any_direction_in_km/s": 4.91, "lowest_sound_speed_in_any_direction_in_km/s": 2.58, "acoustic_impedance_of_a_polycrystal_in_MRayl": 42.7, "Debye_temperature_from_the_elastic_constants_in_K": 308, "least_lattice_thermal_conductivity_at_300_K_by_Cahill's_model_in_W/(m_K)": 0.61, "lattice_thermal_conductivity_at_300_K_by_Slack's_formula_in_W/(m_K)": 9.8}, "structure": {"cell": {"a": 9.331}, "sites": [["Ir", "8c", 0.25, 0.25, 0.25], ["Sb", "24g", 0, 0.1534, 0.3396]], "relaxed_in": "r²SCAN", "starting_structure": "a measured one from the Crystallography Open Database"}, "notes_on_the_results": {"notes": ["Sound, from the elastic constants by VASP's r²SCAN: in a polycrystal 4.69 km/s lengthwise and 2.75 in shear, from a bulk modulus of 108 GPa, a shear modulus of 69.0 GPa and a density of 9.12 g/cm³. Its acoustic impedance is 42.7 MRayl.", "The three waves' speeds in km/s are 4.91, 2.58 and 2.58 along a. Over all directions they range from 2.58 to 4.91.", "Debye temperature: 308 K, from a mean speed of 3.04 km/s, which is over the single crystal's directions and weights the slowest waves most.", "Cahill's model gives 0.61 W/(m K) at 300 K for the conductivity that its lattice would have as a glass, which is roughly the least that it could have.", "Slack's formula gives 9.8 W/(m K) at 300 K, for 16 atoms in the primitive cell and a Grüneisen parameter of 1.44, which is only guessed from Poisson's ratio, 0.24. No scattering of phonons was calculated."]}, "run_times": {"this_calculation": ["The learned potential PET-OMat, finite-difference Hessian to precondition DFT's relaxation, 2 runs (16 atoms): 12 to 13 s each on 4 vCPUs (AMD EPYC).", "VASP, r²SCAN relaxation in a fixed cell for the elastic constants, 2 runs (16 atoms, 7×7×7 k-mesh, 3 steps): 36 to 54 min each on 32 vCPUs.", "Together these used 48 vCPU-hours."]}}